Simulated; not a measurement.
{"formula": "ZnTe", "space_group": "F-43m", "property": "point defect", "of": {"defect": "interstitial Te"}, "method": {"name": "r²SCAN+rVV10 supercell at one k-point, searched from several starting structures in PBEsol, corrected for its size, and set against HSE06's band edges", "program": "VASP 6.6.1, with our DFT code for the band edges and the permittivity, and pydefect 0.10.1 for the correction", "known_error": "This sort of defect wasn't checked systematically, but donors' levels deeper than 0.1 eV were 0.4 eV from measured ones on average, and anion vacancies' 0.6 eV; formation energies were 0.5 eV off for Schottky and Frenkel pairs, nearly all in halides, and a like calculation of neutral oxygen vacancies was 0.8 eV off."}, "notes": ["Charges from +2 to −2 were calculated, in a supercell of 54 atoms whose images lie 12.9 Å apart. There, at one mean-value k-point, away from Γ, VASP relaxed 20 defect structures with PBEsol, and then, with r²SCAN+rVV10, the best at each charge that the defect held. A relaxation stops, often at its first step in the second functional, once it is predicted to gain under 4 meV more in the first or 8 meV in the second, and that gain is counted. One that runs out of steps may have up to 50 meV left. The size correction (after Kumagai and Oba) uses a static permittivity of 10.3.", "Each charge's spin was chosen in PBEsol, at a k-point that splits degenerate levels, so a higher one may be the true one. Only the nearest neighbours are listed, so longer bonds may be left out.", "The remaining notes are on the crystal's structure and ground state.", "The gap in r²SCAN+rVV10 is typically 20 to 30% too narrow, by our tests.", "With spin–orbit coupling a gap in r²SCAN+rVV10 is usually too narrow, so it needn't be nearer the real one than the gap without."], "structure": {"cell": {"a": 6.082}, "sites": [["Zn", "4a", 0, 0, 0], ["Te", "4c", 0.25, 0.25, 0.25]], "relaxed_in": "r²SCAN+rVV10", "starting_structure": "a calculated one from the Materials Project"}, "values": {"host_band_gap_eV": 2.32, "stable_charges": [1, 0], "transition_levels": [{"charges": "+1/0", "above_valence_band_eV": 0.39, "below_conduction_band_eV": 1.93}], "formation_energy_with_fermi_level_at_valence_band_top_eV": {"+2": 2.43, "+1": 2.2, "0": 2.58, "-1": 5.57, "-2": 8.09}, "formation_energy_with_fermi_level_in_mid_gap_eV": 2.58, "growth_for_these_energies": {"favours_the_defect": "most", "chemical_potentials_from_elements_at_0_K_eV": {"Te": 0.0}, "in_equilibrium_with": ["elemental Te"]}, "opposite_growth": {"chemical_potentials_from_elements_at_0_K_eV": {"Te": -1.07}, "in_equilibrium_with": ["elemental Zn"], "adds_to_formation_energy_eV": 1.07}, "unpaired_electrons": {"+1": 1, "0": 0}, "capture_of_a_carrier": {"charge_before": 1, "captures": "electron", "zero_phonon_line_eV": 1.93, "relaxation_energy_eV": 0.15, "mean_phonon_energy_meV": 20, "huang_rhys_factor": 7.4, "classical_barrier_to_nonradiative_capture_eV": 5.45, "emission_peak_if_radiative_eV": 1.79, "emission_width_at_300_K_eV": 0.21}}, "ground_state": {"method": "r²SCAN+rVV10", "program": "our DFT code", "energy_above_hull_meV_per_atom": 0, "magnetic_order": "none"}, "notes_on_the_results": {"notes": ["Aligned by the mean electrostatic potential, HSE06's valence-band top lies 0.26 eV below r²SCAN+rVV10's, and its conduction-band bottom 0.22 eV above r²SCAN+rVV10's, whose gap is 1.84 eV with the supercell's settings. These values leave out spin–orbit coupling, which narrows the ground state's gap by 0.28 eV. Unless it is said below, a deep level stays put while those edges move, so its depth changes by that edge's shift.", "At a charge of 0, it has 3 Zn at 2.49 to 2.86 Å and 1 Te at 2.79 Å, and one Te atom has moved 1.4 Å away from it. At a charge of +1, with one unpaired electron and 63% of the atoms' spin on two Te, it has 3 Zn at 2.54 to 2.93 Å and 1 Te at 2.74 Å, and one Te atom has moved 1.4 Å away from it.", "At a charge of +2 it or the atoms near it can rearrange, but the best such structure that was found misses being stable by 0.24 eV where it comes nearest: it has 3 Te at 2.73 to 2.94 Å and 3 Zn at 2.86 to 2.99 Å, and one Zn atom has moved 0.8 Å away from it.", "At a charge of +1 the defect can capture an electron from the conduction-band bottom, which frees 1.93 eV. The atoms then move, by 2.2 amu^½ Å in mass-weighted distance, and give 0.15 eV to phonons, so the emission peaks at 1.79 eV. Of that relaxation, 0.06 eV is the correction for the cell's size, mostly for the ions' polarisation beyond it. The motion and its forces are only those within the cell. By the forces that set off that motion, the phonons' mean energy is 20 meV, and so the Huang–Rhys factor is 7.4. That makes the band 0.13 eV wide at half its height in the cold, and 0.21 eV at 300 K. The two states' parabolas cross 5.4 eV up, which is the classical barrier to capture without light. Any error in HSE06's gap passes into these energies. Stiff modes rule the phonons' mean energy, so the Huang–Rhys factor is a lower bound. In our tests in GaN, this method's emission peaks were 0.15 to 0.9 eV too low.", "The remaining notes are on the crystal's structure and ground state.", "The crystal's relaxation began in space group P3_1 with 6 atoms in the primitive cell, and ended within 0.03 Å of the higher symmetry of space group F-43m."]}, "run_times": {"this_property": ["Our DFT code, r²SCAN single point, 2 runs (2 atoms): 4 s (6×6×6 k-mesh) and 6 s (9×9×9 k-mesh) on 4 vCPUs.", "Our DFT code, r²SCAN single point with band energies, 3 runs (2 atoms): from 5 s (7×7×7 k-mesh, bands at 4 k-points) to 7 s (6×6×6 k-mesh, bands at 45 k-points) on 4 vCPUs (AMD EPYC), summing to 18 s.", "Our DFT code, HSE06 single point with band energies (2 atoms, 6×6×6 k-mesh, bands at 3 k-points): 13 s on 16 vCPUs (AMD EPYC).", "Our DFT code, r²SCAN DFPT Γ-point phonons, permittivity and Born charges with their ground state (2 atoms, 7×7×7 k-mesh, further k-points of its own for the field's response): 16 s on 4 vCPUs (AMD EPYC).", "pydefect, finite-size charge corrections, 19 runs: 2 to 3 s each on 4 vCPUs (Intel Xeon), summing to 41 s.", "Its runs, timed or not, include those on the perfect crystal, and any on an element, but not those behind its hull of competing phases."]}}